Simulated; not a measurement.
{"formula": "MgPtNbO6", "space_group": "P4_2nm", "property": "plasma frequency and Fermi velocity", "method": {"name": "r²SCAN", "program": "The DFT code and BoltzTraP2 26.3.1", "known_error": "In our tests on 28 metals, its plasma frequencies missed the measured ones by 13% in the median and were mostly too high, most of all in the magnets Fe and FeSn, at 1.7 and 2.6 times the measured."}, "notes": ["BoltzTraP2 interpolated the bands from 256 irreducible k-points. The sums over the Fermi surface are at 300 K, without spin–orbit coupling. The plasma frequency is Drude's, unscreened. All electrons are taken to have one mean free path λ, which isn't calculated. Correlations that make electrons heavier are left out.", "These are the figures of the magnetic order that is given, and can change much with that order.", "The remaining notes are on the crystal's structure and ground state.", "Without a U, r²SCAN can turn an insulating oxide or halide with moments into a metal.", "r²SCAN can give a metal moments that are too large, or that the real one lacks, and can choose the wrong order."], "caution": "Some of these results are doubtful; see the notes after them.", "structure": {"cell": {"a": 4.67, "c": 9.23}, "sites": [["Mg", "2a", 0, 0, 0], ["Pt", "2a", 0, 0, 0.3314], ["Nb", "2a", 0, 0, 0.6702], ["O", "4c", 0.1879, 0.1879, 0.4991], ["O", "4c", 0.1973, 0.1973, 0.1715], ["O", "4c", 0.2041, 0.2041, 0.8237]], "relaxed_in": "r²SCAN", "starting_structure": "a calculated one from the Alexandria database"}, "values": {"plasma_frequency_eV": 0.93, "rms_fermi_velocity_1e5_m_per_s": 1.18, "resistivity_times_mean_free_path_1e-16_ohm_m2": 72.3, "lowest_plasma_frequency_eV": 0.92, "highest_plasma_frequency_eV": 0.93, "resistivity_times_mean_free_path_along_best_axis_1e-16_ohm_m2": 69.6, "resistivity_times_mean_free_path_along_worst_axis_1e-16_ohm_m2": 78.4, "spin_polarisation_of_current_percent": -98}, "ground_state": {"method": "r²SCAN", "program": "dft", "energy_above_hull_meV_per_atom": 88, "magnetic_order": "ferromagnetic"}, "notes_on_the_results": {"notes": ["The plasma frequency is 0.92 eV in the ab plane and 0.93 along c, with a root mean square of 0.93.", "The resistivity times λ is 69.6 × 10⁻¹⁶ Ω m² in the ab plane and 78.4 along c, with a harmonic mean of 72.3.", "The mean plasma frequency is 0.09 eV for the majority spin and 0.92 eV for the minority spin, which add in squares. In these sums the two spins have 0.01 and 0.25 states per eV and atom, with root-mean-square velocities of 0.62 and 1.20 × 10⁵ m/s. With one relaxation time, the current's spin polarisation is 98%, in favour of the minority spin.", "In this method it has few carriers, whose number rests on a slight overlap of the bands, so these figures are only rough.", "The remaining notes are on the crystal's structure and ground state.", "Spin–orbit coupling takes the ground state's density of states at the Fermi level from 0.27 to 0.48 per eV per atom.", "Spin–orbit coupling takes the ground state's largest spin moment from 0.28 to 0.19 μB."]}, "run_times": {"this_property": ["r²SCAN single point with band energies, 5 runs (18 atoms, 512 k-points, spin-polarised): from 27 s (bands at 50 k-points) to 75 s (bands at 320 k-points) on 16 vCPUs (AMD EPYC), summing to 4.4 min.", "BoltzTraP2, band interpolation and Boltzmann transport, 3 runs (18 atoms, 8 bands): from 3 s (50 irreducible k-points) to 4 s (256 irreducible k-points) on 4 vCPUs (Intel Xeon), summing to 10 s.", "Together these used 72 vCPU-minutes."]}}